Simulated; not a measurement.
{"formula": "Bi2O2Se", "space_group": "C2/c", "property": "point defect", "of": {"defect": "Se vacancy"}, "method": {"name": "DD-RSH-CAM supercell at one k-point, with the atoms held where r²SCAN+rVV10 left them after a search in PBEsol, and corrected for its size", "program": "VASP 6.6.1, with our DFT code for the band gap and the permittivities, and pydefect 0.10.1 for the correction", "known_error": "Seven anion vacancies' levels were 0.2 eV from measured ones on average."}, "notes": ["Charges from +2 to 0 were calculated, in a supercell of 50 atoms whose images lie 9.7 Å apart. There, at one mean-value k-point, away from Γ, VASP relaxed five defect structures with PBEsol, and then, with r²SCAN+rVV10, the best at each charge that the defect held. A relaxation stops, often at its first step in the second functional, once it is predicted to gain under 4 meV more in the first or 8 meV in the second, and that gain is counted. One that runs out of steps may have up to 50 meV left. The size correction (after Kumagai and Oba) uses a static permittivity of 26 to 99 by axis.", "The remaining notes are on the crystal's structure and ground state.", "Without spin–orbit coupling, the gap in r²SCAN+rVV10 of a compound of Pb, Bi or Po can be far wider than the real one, as it is in PbTe and Bi₂Te₃.", "With spin–orbit coupling a gap in r²SCAN+rVV10 is usually too narrow, so it needn't be nearer the real one than the gap without."], "caution": "Some of these results are doubtful; see the notes after them.", "values": {"host_band_gap_eV": 1.65, "stable_charges": [2, 1, 0], "further_charges_may_be_stable": true, "transition_levels": [{"charges": "+2/+1", "above_valence_band_eV": 1.65, "below_conduction_band_eV": 0.0, "kind": "shallow donor"}, {"charges": "+1/0", "above_valence_band_eV": 1.65, "below_conduction_band_eV": 0.0, "kind": "shallow donor"}]}, "structure": {"cell": {"a": 9.985, "b": 6.789, "c": 6.963, "beta": 123.51}, "sites": [["Bi", "8f", 0.1355, 0.1845, 0.1679], ["O", "8f", 0.1146, 0.0965, 0.4808], ["Se", "4e", 0, 0.576, 0.25]], "relaxed_in": "r²SCAN+rVV10", "starting_structure": "a calculated one from the Alexandria database"}, "ground_state": {"method": "r²SCAN+rVV10", "program": "our DFT code", "energy_above_hull_meV_per_atom": 127, "magnetic_order": "none"}, "repeats": [{"of": "the study of a defect in DD-RSH-CAM", "report": ["Our DFT code repeated one DD-RSH-CAM run for each charge that counts, on the structure that was picked from VASP's runs, with its own PAW files. Counting from the valence-band top, it has (+2/+1) shallow, under 0.01 eV from the conduction-band bottom by a hydrogen-like model (shallow, under 0.01 eV from the conduction-band bottom by a hydrogen-like model); (+1/0) shallow, under 0.01 eV from the conduction-band bottom by a hydrogen-like model (shallow, under 0.01 eV from the conduction-band bottom by a hydrogen-like model). VASP's values are in brackets. Any hydrogen-like estimate comes from our DFT code's own mass. The gap, the step from the supercell's k-point to the true valence-band top and the permittivity weren't repeated. Our DFT code's orbitals weren't examined, so VASP's runs decide which states count. A shallow level is a hydrogen-like estimate, and the search for a deeper state wasn't repeated.", "VASP finds no acceptor level, and the states that our DFT code repeated give none.", "The repeat doesn't remove any doubt that the notes give."], "run_times": {"this_calculation": ["Our DFT code, DD-RSH-CAM single point, 2 runs (1 k-point): 3.5 min (50 atoms) and 3.7 min (49 atoms, charged cell) on 16 vCPUs (Intel Xeon).", "pydefect, finite-size charge corrections: 2 s on 4 vCPUs (AMD EPYC).", "Our DFT code, r²SCAN+rVV10 single point with band energies (10 atoms, 100 k-points, bands at 26 k-points): 17 s on 4 vCPUs (Intel Xeon).", "Together these used 1.9 vCPU-hours."]}}], "notes_on_the_results": {"notes": ["From another starting structure this defect rearranged the whole cell, so a lower form exists, its energies are upper limits, and its levels may be wrong.", "VASP then ran DD-RSH-CAM on two of the defect's structures and on the perfect cell, with the atoms held. Those are the states that were stable in r²SCAN or might become so, and the hybrid hasn't tested any other charge. The valence-band top is the perfect cell's highest level, moved by r²SCAN's step from its k-point to the true top, and the gap of 1.6 eV is DD-RSH-CAM's by our DFT code. These values leave out spin–orbit coupling, which narrows the ground state's gap by 0.18 eV. DD-RSH-CAM's share of exact exchange falls from 100% at short range to 10% at long range, which is the inverse of the crystal's electronic permittivity, and is half way between at 0.4 Å.", "As the Fermi level rises through the gap, the defect's charge goes from +2 to +1, then 0. (+2/+1) is shallow: no deeper state of its electron was found, and a hydrogen-like model with a calculated band mass of 0.31 free-electron masses binds it by under 0.01 eV. (+1/0) is shallow: no deeper state of its electron was found, and a hydrogen-like model with a calculated band mass of 0.31 free-electron masses binds it by under 0.01 eV. No negative state was found to be stable in the gap.", "Counting from the valence-band top, the study from r²SCAN+rVV10's energies, in HSE06's gap of 1.6 eV, has (+2/+1) shallow, under 0.01 eV from the conduction-band bottom by a hydrogen-like model; (+1/0) shallow, under 0.01 eV from the conduction-band bottom by a hydrogen-like model.", "At a charge of +2, its 6 nearest Bi (at first 2.93 to 3.44 Å away) move by up to 0.2 Å outwards, and its 6 nearest O (at first 3.43 to 3.53 Å away) move by up to 0.2 Å inwards.", "In DD-RSH-CAM some of the charge is in a band at a charge of +1, so that state is left out.", "No run was made at a negative charge, since the search stops where PBEsol shows no level of the defect's own for more electrons, so such a state isn't ruled out.", "These further numbers aren't settled. A state at a charge of +1 isn't counted, since some of the charge is in a band. If it is counted, then by DD-RSH-CAM's own states, at +2 and +1, (+2/+1) lies 0.18 eV inside the conduction band. The energy of so spread an electron depends on the cell. At its one k-point, the perfect crystal's lowest empty level lies 0.31 eV above the conduction-band bottom, and the electron gains up to 0.18 eV by exchange with itself.", "The study in r²SCAN has these doubts, which the hybrid hasn't tested. With the Fermi level at the valence-band top, O on Se's site and a distant vacancy of O together cost 0.9 eV less, so there this vacancy may turn into such a pair.", "A shallow level's depth isn't the hybrid's own, since the model takes its mass and permittivity from the study in r²SCAN. In our tests on nine oxides of Zn, Cd or main-group metals, DD-RSH-CAM's gap was always wider than the measured one, by 0.7 eV on average. So this gap may be too wide, and levels may lie nearer one edge or both than is given.", "The remark that a lower form exists rests on a run at a charge of −2, beyond the charges that were calculated here. So a further charge may be stable, but that doesn't show a lower form at any of these.", "The remaining notes are on the crystal's structure and ground state.", "The crystal lies 127 meV per atom above another structure of this formula, one from the Materials Project in space group I4/mmm."]}, "run_times": {"this_property": ["Our DFT code, r²SCAN DFPT permittivity and Born charges with their ground state (10 atoms, 80 k-points, further k-points of its own for the field's response): 47 s on 16 vCPUs (AMD EPYC).", "Our DFT code, RPA@r²SCAN dielectric matrix at one q-point with its ground state (10 atoms, 4 k-points, 821 empty bands, 150 eV screening cutoff): 12 s on 16 vCPUs (AMD EPYC).", "Our DFT code, DD-RSH-CAM single point (10 atoms, 80 k-points): 70 s on 16 vCPUs (AMD EPYC).", "Our DFT code, DD-RSH-CAM's screened stand-in single point with band energies (10 atoms, 80 k-points, bands at 8 k-points): 2.5 min on 16 vCPUs (AMD EPYC).", "Our DFT code, r²SCAN single point, 2 runs (10 atoms): 6 s (48 k-points) and 16 s (6×6×6 k-mesh) on 4 vCPUs (AMD EPYC).", "Our DFT code, r²SCAN single point with band energies, 3 runs (10 atoms, 48 k-points): from 7 s (bands at 48 k-points) to 12 s (bands at 98 k-points) on 4 vCPUs (AMD EPYC), summing to 26 s.", "Our DFT code, HSE06 single point with band energies (10 atoms, 80 k-points, bands at 8 k-points): 2.4 min on 16 vCPUs (AMD EPYC).", "Our DFT code, r²SCAN single point with band energies (10 atoms, 100 k-points, bands at 4 k-points): 19 s on 4 vCPUs (AMD EPYC).", "Our DFT code, r²SCAN DFPT Γ-point phonons, permittivity and Born charges with their ground state (10 atoms, 80 k-points, further k-points of its own for the field's response): 72 s on 16 vCPUs (AMD EPYC).", "pydefect, finite-size charge corrections, 6 runs: 2 to 3 s each on 4 vCPUs, summing to 15 s.", "Its runs, timed or not, include those on the perfect crystal, and the semilocal search for the defect's structures."]}}